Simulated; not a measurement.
{"formula": "MgHgSe2", "space_group": "Cm", "property": "Seebeck coefficient against doping and temperature", "of": {"carriers": "holes"}, "method": {"name": "Boltzmann equation at a constant relaxation time, on HSE06's bands with spin–orbit coupling, as our own script fitted them to its levels and r²SCAN's", "program": "The DFT code and BoltzTraP2 26.3.1", "known_error": "In our tests on 16 doped crystals with gaps under 1 eV in r²SCAN, it missed 66 measured coefficients by 20 μV/K in the median, and nine in ten by under 70."}, "notes": ["BoltzTraP2 interpolated the bands from 205 k-points that symmetry leaves distinct, and misses further points near the edges by about 1 meV.", "Each mass is that of one parabolic band with as many holes and the same conductivity or Seebeck coefficient.", "The values without an axis are for grains of all orientations side by side. In so low a symmetry the axes are the conductivity's principal ones, which are found anew at each doping and temperature.", "While one sign of carrier conducts, the coefficient depends on how the relaxation time changes with energy, and not on its length. The second set of values has scattering in proportion to the density of states, which in doped crystals missed measurements by more, nearly always falling short, and sometimes had the wrong sign.", "Doping only moves the Fermi level in the static crystal's bands, which is crude at 10²¹ per cm³. Phonon drag and polarons are left out, and whether the crystal can be so doped or so heated isn't calculated.", "The remaining notes are on the crystal's structure and ground state.", "Without spin–orbit coupling, a narrow gap in r²SCAN+rVV10 of a compound of Sb, Te, Hg or Tl can be too wide as well as too narrow."], "caution": "Some of these results are doubtful; see the notes after them.", "structure": {"cell": {"a": 14.17, "b": 4.289, "c": 7.339, "beta": 100.29}, "sites": [["Mg", "2a", 0, 0, 0], ["Mg", "2a", 0.2525, 0, 0.7483], ["Hg", "2a", 0.5027, 0, 0.5032], ["Hg", "2a", 0.75, 0, 0.2372], ["Se", "2a", 0.0693, 0, 0.7], ["Se", "2a", 0.3118, 0, 0.4379], ["Se", "2a", 0.5585, 0, 0.1754], ["Se", "2a", 0.8164, 0, 0.9197]], "relaxed_in": "r²SCAN+rVV10", "starting_structure": "a calculated one from the Alexandria database"}, "values": {"net_doping_per_cm3": [1e+18, 1e+19, 1e+20, 1e+21], "seebeck_coefficient_microvolt_per_K": {"300 K": [473, 283, 136, 52], "600 K": [612, 416, 235, 96], "900 K": [686, 489, 297, 133]}, "seebeck_coefficient_with_scattering_by_density_of_states_microvolt_per_K": {"300 K": [378, 190, 55, 15], "600 K": [504, 308, 135, 41], "900 K": [578, 385, 199, 68]}, "seebeck_coefficient_by_axis_microvolt_per_K": {"best conducting": {"300 K": [462, 271, 123, 56], "600 K": [601, 405, 226, 97], "900 K": [679, 482, 292, 131]}, "second": {"300 K": [490, 299, 146, 60], "600 K": [611, 414, 227, 114], "900 K": [673, 476, 304, 156]}, "third": {"300 K": [518, 328, 179, 32], "600 K": [661, 464, 275, 68], "900 K": [723, 525, 309, 112]}}, "conductivity_over_relaxation_time_1e18_per_ohm_m_s": {"300 K": [0.04, 0.39, 3.2, 24], "600 K": [0.03, 0.3, 2.8, 22], "900 K": [0.025, 0.25, 2.4, 20]}, "conductivity_over_relaxation_time_by_axis_1e18_per_ohm_m_s": {"best conducting": {"300 K": [0.084, 0.8, 6.0, 41], "600 K": [0.057, 0.56, 5.1, 39], "900 K": [0.046, 0.45, 4.4, 36]}, "second": {"300 K": [0.024, 0.23, 2.1, 16], "600 K": [0.019, 0.19, 1.8, 15], "900 K": [0.016, 0.16, 1.5, 15]}, "third": {"300 K": [0.013, 0.13, 1.3, 14], "600 K": [0.014, 0.14, 1.5, 12], "900 K": [0.015, 0.15, 1.5, 11]}}, "undoped_seebeck_coefficient_microvolt_per_K": {"900 K": -595}, "undoped_seebeck_coefficient_with_scattering_by_density_of_states_microvolt_per_K": {"900 K": -797}, "undoped_seebeck_coefficient_by_axis_microvolt_per_K": {"best conducting": {"900 K": -463}, "second": {"900 K": -692}, "third": {"900 K": -678}}, "undoped_conductivity_over_relaxation_time_1e18_per_ohm_m_s": {"900 K": 0.00071}, "undoped_conductivity_over_relaxation_time_by_axis_1e18_per_ohm_m_s": {"best conducting": {"900 K": 0.00087}, "second": {"900 K": 0.00066}, "third": {"900 K": 0.00062}}, "undoped_carriers_of_each_sign_per_cm3": {"900 K": 3800000000000000.0}, "fermi_level_below_the_valence_band_top_eV": {"300 K": [-0.07, -0.01, 0.07, 0.24], "600 K": [-0.22, -0.1, 0.03, 0.23], "900 K": [-0.41, -0.23, -0.04, 0.2]}, "conductivity_mass_in_electron_masses": {"300 K": [0.7, 0.73, 0.89, 1.2], "600 K": [0.93, 0.94, 1.0, 1.3], "900 K": [1.1, 1.1, 1.2, 1.4]}, "seebeck_mass_in_electron_masses": {"300 K": [0.85, 0.89, 1.1, 1.8], "600 K": [1.3, 1.3, 1.4, 1.7], "900 K": [1.5, 1.5, 1.5, 1.7]}, "highest_power_factor_over_relaxation_time_1e10_W_per_m_K2_s": {"300 K": 7.7, "600 K": 22, "900 K": 37}, "doping_at_that_power_factor_per_cm3": {"300 K": 5e+20, "600 K": 5e+20, "900 K": 8e+20}, "seebeck_coefficient_at_that_power_factor_microvolt_per_K": {"300 K": 79, "600 K": 129, "900 K": 145}, "with_a_coefficient_of_at_least_100_microvolt_per_K": {"highest_power_factor_over_relaxation_time_1e10_W_per_m_K2_s": {"300 K": 7.2}, "doping_at_that_power_factor_per_cm3": {"300 K": 3e+20}, "seebeck_coefficient_at_that_power_factor_microvolt_per_K": {"300 K": 101}}, "gap_of_these_bands_eV": 1.43}, "ground_state": {"method": "r²SCAN+rVV10", "program": "dft", "energy_above_hull_meV_per_atom": 35, "magnetic_order": "none"}, "notes_on_the_results": {"notes": ["The bands are r²SCAN's, corrected by a fit to HSE06's own levels at 37 k-points. Near the edges the fit misses a point that is left out of it by about 5 meV, on average.", "The bands have a gap of 1.43 eV, against a gap of 1.00 eV in r²SCAN with spin–orbit coupling.", "Within 0.3 eV of their top, the valence bands have maxima at Γ (one valley) and at Γ (one valley, 0.10 eV lower).", "The undoped values hang on the gap, and the coefficient above all on the assumption that electrons and holes have the same relaxation time. At 900 K they hold only for a perfect crystal, since a real one's defects can outnumber so few carriers. At 900 K the coefficient can be tens of μV/K off, since the sums count no state over 18 kT from the Fermi level. At 300 and 600 K the gap is too wide for the sums to give them.", "The highest power factor is sought among the dopings of 10¹⁷ to 10²¹ per cm³ that give the coefficient the carriers' own sign, and leave the Fermi level within 0.5 eV of the gap. At 300 K its coefficient is under 100 μV/K in size, so the carriers' own conduction of heat would leave a poor thermoelectric."]}, "run_times": {"this_property": ["r²SCAN single point, 2 runs (8 atoms): 17 s (48 k-points) and 36 s (200 k-points) on 4 vCPUs (AMD EPYC).", "r²SCAN single point with band energies, 2 runs (8 atoms, 48 k-points): 14 s (bands at 5 k-points) and 41 s (bands at 97 k-points) on 4 vCPUs (AMD EPYC).", "r²SCAN+SOC single point with band energies, 5 runs (8 atoms, 48 k-points): from 13 s (bands at 5 k-points) to 44 s (bands at 117 k-points) on 16 vCPUs (AMD EPYC), summing to 2.1 min.", "Gaussian-process model of a hybrid's correction to the bands, 3 runs: 1 to 2 s each on 4 vCPUs (Intel Xeon), summing to 5 s.", "HSE06+SOC single point with band energies, 2 runs (8 atoms, 16 k-points, light settings): 2.0 min (bands at 12 k-points) and 2.2 min (bands at 18 k-points) on 16 vCPUs (AMD EPYC).", "BoltzTraP2, band interpolation and Boltzmann transport (8 atoms, 12 bands, 205 irreducible k-points): 19 s on 4 vCPUs (Intel Xeon).", "BoltzTraP2, band interpolation and search for valleys (8 atoms, 12 bands, 205 irreducible k-points): 13 s on 4 vCPUs (Intel Xeon).", "Together these used 1.8 vCPU-hours."]}}